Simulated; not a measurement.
{"formula": "Ho2(CO3)3", "space_group": "I2_13", "property": "band gap", "method": {"name": "HSE06, without phonons or spin–orbit coupling", "program": "our DFT code"}, "notes": ["HSE06's band edges were sought on its k-mesh, at points where the ground state's bands lie at or near their edges, and where its own levels pointed to a narrower gap. So a place that symmetry doesn't fix is usually taken from those bands, and is only rough.", "Real 4f levels can lie within the gap, and absorb light below it.", "Coordinates of k are in the reciprocal axes of the conventional cell.", "The remaining notes are on the crystal's structure and ground state.", "Ho is calculated as trivalent, with its 4f electrons held in the core, so their moment and levels are left out. Its PAW file is pslibrary's, regenerated with an added f projector that was set by agreement with VASP."], "values": {"band_gap_eV": 7.81, "gap_type": "indirect", "valence_top_at": "H", "conduction_bottom_at": "near k = (0.33, 0, 0)", "least_direct_gap_eV": 7.9, "least_direct_gap_at": "near k = (0.56, 0, 0)"}, "structure": {"cell": {"a": 9.062}, "sites": [["Ho", "8a", 0.0286, 0.0286, 0.0286], ["C", "12b", 0.3381, 0, 0.25], ["O", "12b", 0.4796, 0, 0.25], ["O", "24c", -0.002, 0.1271, 0.2698]], "relaxed_in": "r²SCAN", "starting_structure": "a guess, made by putting other elements into another crystal's structure, and relaxing or resizing it with learned potentials"}, "ground_state": {"method": "r²SCAN", "program": "our DFT code", "energy_above_hull_meV_per_atom": 0, "band_gap_eV": 6.55, "magnetic_order_without_4f_moments": "none"}, "notes_on_the_results": {"on_the_method": {"known_error": "In our tests on 19 crystals other than halides to which it gave over 6 eV, HSE06 missed the measured gap, mostly an edge of absorption, by 0.65 eV on average, and was usually too narrow."}}, "run_times": {"this_property": ["Our DFT code, HSE06 single point with band energies (28 atoms, 3×3×3 k-mesh, bands at 5 k-points): 3.7 min on 16 vCPUs (Intel Xeon)."]}}